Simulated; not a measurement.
{"formula": "ZnSbAsO6", "space_group": "P-31c", "property": "large polarons", "method": {"name": "r²SCAN, by Fröhlich's model and Feynman's solution of it, from the band masses, the Born charges and the vibrations at Γ", "program": "dft", "known_error": "In our tests on six simple semiconductors and halides, the electrons' coupling lay within 20% of the value that follows from measurements in five (listed by Devreese, arXiv:cond-mat/0004497) and was half of it in CuCl (whose measured phonon we took from memory), and holes, edges of d or f bands and compounds of Pb, Bi or Po weren't tested."}, "notes": ["Spin–orbit coupling is left out. Where an edge is made of the levels of Sb or As, other than s levels, it can change that carrier's mass severalfold, and the other values change with the mass.", "Masses are in electron masses, at the polar phonons' energy from each band edge, and α is the Fröhlich coupling. The model leaves out short-range forces, which can trap a carrier whatever its α.", "Here k is in the reciprocal vectors of the cell that is given.", "The remaining notes are on the crystal's structure and ground state.", "The gap in r²SCAN is typically 20 to 30% too narrow, by our tests."], "structure": {"cell": {"a": 4.994, "c": 8.97}, "sites": [["Zn", "2b", 0, 0, 0], ["Sb", "2c", "1/3", "2/3", 0.25], ["As", "2d", "2/3", "1/3", 0.25], ["O", "12i", 0.0215, 0.3685, 0.6347]], "relaxed_in": "r²SCAN", "starting_structure": "a calculated one from the Alexandria database"}, "values": {"electron_frohlich_coupling": 1.43, "electron_polaron_binding_meV": 89, "electron_polaron_mass_m_e": 0.35, "hole_frohlich_coupling": 6.37, "hole_polaron_binding_meV": null, "hole_polaron_mass_m_e": null, "mean_longitudinal_polar_phonon_meV": 61}, "ground_state": {"method": "r²SCAN", "program": "dft", "energy_above_hull_meV_per_atom": 53, "magnetic_order": "none"}, "notes_on_the_results": {"notes": ["ε∞ is 3.96 and ε₀ is 13.3, and 1/ε∞ − 1/ε₀, as a mean over directions, is 0.178. The longitudinal polar modes that screen most lie between 22 and 92 meV. One mean stands for them only roughly.", "Electrons, at Γ: the conductivity mass is 0.27, and α uses ⟨√m⟩² = 0.27. Summed over the polar modes, α is 1.43, and with a mean phonon of 61 meV the length √(ħ/2mω) is 15.2 Å. The polaron is bound by 89.4 meV, and its mass is 0.35.", "Holes, at a point near k = (0.67, −0.33, 0.34): the conductivity mass is 4.6, and α uses ⟨√m⟩² = 5.9. Summed over the polar modes, α is 6.37, and with a mean phonon of 64 meV the length √(ħ/2mω) is 3.2 Å. The polaron is bound by 462 meV, and its mass is 97. With the band's anisotropy, the coupling adds to the polaron's mass, to first order, as α = 10.13 would in a round band. By direction and band, the masses run from about 1.2 to 17 or more, so one mass stands for them only roughly. The polaron's binding and mass count as no value, since so strongly coupled a carrier may well trap itself and hop, which a large polaron's model doesn't describe. Many carriers would lie further from the edge than the band was followed, so the conductivity mass and the polaron's mass are rough.", "Each band within 0.12 eV of an edge is calculated out to 0.4 Å⁻¹ from it, and interpolated smoothly between the calculated directions. The conductivity mass is from the carriers' mean squared speed in those bands, by Boltzmann's weights. Their kT is set to two fifths of the phonons' energy, so that a parabolic band's current would be carried at that energy.", "For the coupling and the range of masses, a band is taken as a parabola in each direction, which understates α and the polaron's mass where it flattens further out. Where it doesn't reach the phonons' energy, the parabola is fitted where it comes nearest to that, and is rough. In the coupling, a split-off band counts by its Boltzmann factor at 300 K, or is left out if it's over 0.04 eV away and flat in some direction. A polaron's mass is the conductivity mass times the factor that Feynman's whole solution gives for the ellipsoid that best fits its band."]}, "run_times": {"this_property": ["r²SCAN DFPT Γ-point phonons, permittivity and Born charges with their ground state (18 atoms, 75 k-points, further k-points of its own for the field's response): 63 s on 16 vCPUs (Intel Xeon).", "r²SCAN single point with band energies, 2 runs (18 atoms, 75 k-points): 9 s (bands at 56 k-points) and 12 s (bands at 71 k-points) on 16 vCPUs (Intel Xeon).", "r²SCAN single point with band energies (18 atoms, 75 k-points, bands at 1 k-point): 14 s on 4 vCPUs (Intel Xeon).", "Together these used 23 vCPU-minutes."]}}